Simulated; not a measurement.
{"formula": "Mn3Pt12Sb", "space_group": "P4/mmm", "property": "Mössbauer parameters", "of": {"nucleus": "121Sb"}, "method": {"name": "r²SCAN", "program": "dft", "known_error": "In our tests its isomer shifts missed 16 measured ones by 0.5 mm/s on average, and its quadrupole couplings missed 83 measured ones of various elements, three of them Sb's, by 10% in the median."}, "notes": ["The parameters are for atoms at rest. Velocities are for the γ ray of 37.13 keV. The coupling is eQVzz, for the ground level's tabulated quadrupole moment Q of −543 mb (Stone, IAEA, INDC(NDS)-0833, 2021).", "The hyperfine field rests on the calculated magnetic order, leaves out its orbital and dipolar parts, and isn't given as a value. At Sb in Pd₂MnSb it was 15% too large (Phys. Rev. C 13, OSTI 7362589).", "The isomer shift is against InSb, from the density at the nucleus by a straight line that is fitted to the measured shifts of 16 sites. In our tests that line put InSb itself at +0.47 mm/s, and not at zero. How well it ranks similar crystals hasn't been tested.", "Spin–orbit coupling is left out, which can move the gradients at and beside Pt and Sb. In our tests it moved some heavy elements' by next to nothing, and Bi's in Bi₂Se₃ by over half.", "The gradients are those of the magnetic state, whose order, uneven filling of the orbitals or slight distortion can give a site a gradient or an asymmetry that the structure's symmetry forbids.", "The remaining notes are on the crystal's structure and ground state.", "r²SCAN can give a metal moments that are too large, or that the real one lacks, and can choose the wrong order."], "caution": "The crystal's structure or ground state is in some doubt; see the notes after the results.", "values": {"sites": {"Sb": {"isomer_shift_mm_per_s": 0.24, "quadrupole_coupling_mm_per_s": -2.04, "Vzz_1e21_V_per_m2": 4.66, "asymmetry": 0, "Vzz_axis": "along c", "contact_hyperfine_field_T": null}}}, "structure": {"cell": {"a": 3.94, "c": 15.841}, "sites": [["Mn", "1a", 0, 0, 0], ["Mn", "2g", 0, 0, 0.2432], ["Pt", "1c", 0.5, 0.5, 0], ["Pt", "1d", 0.5, 0.5, 0.5], ["Pt", "2h", 0.5, 0.5, 0.2452], ["Pt", "4i", 0, 0.5, 0.1221], ["Pt", "4i", 0, 0.5, 0.3672], ["Sb", "1b", 0, 0, 0.5]], "relaxed_in": "r²SCAN", "starting_structure": "a calculated one from the Alexandria database"}, "ground_state": {"method": "r²SCAN", "program": "dft", "energy_above_hull_meV_per_atom": 24, "magnetic_order": "antiferromagnetic", "kind_of_order_is_decided_in_this_method": false}, "notes_on_the_results": {"notes": ["At Sb the calculation gives a contact hyperfine field of zero.", "By Löwdin's projections, Sb's valence shell holds 1.70 s and 3.12 p electrons, of which the p orbital along the axis of Vzz holds 1.03 electrons, and the two across it 1.04 each on average. These counts move charge from anions to cations, so they compare only between sites with like neighbours, and to about 0.03 electron. In our tests an imbalance of under 0.2 electron followed the gradient poorly. In a few test crystals an s electron was worth about −19 mm/s of shift, and a p electron +1.", "The remaining notes are on the crystal's structure and ground state.", "The magnetic order is undecided, since the lowest states are too close to rank with confidence."]}, "run_times": {"this_property": ["r²SCAN single point with electric field gradients, 2 runs (32 atoms, spin-polarised): 81 s (128 k-points) and 1.9 min (196 k-points) on 16 vCPUs (AMD EPYC).", "r²SCAN single point (32 atoms, 576 k-points, spin-polarised): 8.1 min on 16 vCPUs (AMD EPYC).", "Together these used 3.0 vCPU-hours."]}}